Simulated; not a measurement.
{"formula": "CaMgPt2Al2", "space_group": "P-3m1", "property": "electric field gradients and quadrupole couplings", "method": {"name": "r²SCAN", "program": "dft", "known_error": "These runs use's own PAW data, which differ from the ground state's."}, "notes": ["The gradients are for atoms at rest. Vzz is the tensor's principal value of largest size. A coupling is the size of eQVzz/h, for the isotope's tabulated quadrupole moment Q (Stone, IAEA, INDC(NDS)-0833, 2021).", "Spin–orbit coupling is left out, which can move the gradients at and beside Pt. In our tests it moved some heavy elements' by next to nothing, and Bi's in Bi₂Se₃ by over half.", "We haven't compared a gradient at Pt with measurement, so the known error doesn't cover it."], "caution": "Some of these results are doubtful; see the notes after them.", "structure": {"cell": {"a": 4.377, "c": 6.852}, "sites": [["Ca", "1a", 0, 0, 0], ["Mg", "1b", 0, 0, 0.5], ["Pt", "2d", "1/3", "2/3", 0.3019], ["Al", "2d", "1/3", "2/3", 0.687]], "relaxed_in": "r²SCAN", "starting_structure": "a calculated one from the Alexandria database"}, "values": {"sites": {"Ca": {"Vzz_1e21_V_per_m2": -1.61, "asymmetry": 0.0, "isotope": "43Ca", "quadrupole_coupling_size_MHz": 1.59, "highest_NQR_line_MHz": 0.34}, "Mg": {"Vzz_1e21_V_per_m2": 0.67, "asymmetry": 0.0, "isotope": "25Mg", "quadrupole_coupling_size_MHz": 3.25, "highest_NQR_line_MHz": 0.974}, "Pt": {"Vzz_1e21_V_per_m2": 16.8, "asymmetry": 0.0, "Vzz_axis": "along c (towards a neighbouring Al)"}, "Al": {"Vzz_1e21_V_per_m2": 2.91, "asymmetry": 0.0, "isotope": "27Al", "quadrupole_coupling_size_MHz": 10.3, "highest_NQR_line_MHz": 3.09}}}, "ground_state": {"method": "r²SCAN", "program": "dft", "energy_above_hull_meV_per_atom": 31, "magnetic_order": "none"}, "notes_on_the_results": {"notes": ["By Löwdin's projections in the DFT code, Pt's d orbitals hold 9.17 electrons, and dxy + dx²−y² − (dxz + dyz)/2 − dz² is −0.05, with z along the axis of Vzz. These counts move charge from anions to cations, so they compare only between sites with like neighbours, and to about 0.03 electron. A positive imbalance makes Vzz more positive, but uneven p orbitals, which aren't counted, often outweigh it.", "The gradient at Pt is what is left of large parts that cancel.", "At Ca, Mg and Al, a coarser mesh of k-points may change the gradient by up to a quarter, or by 0.04 × 10²¹ V/m² where it is small."]}, "run_times": {"this_property": ["r²SCAN single point with electric field gradients (6 atoms, 3,600 k-points): 69 s on 4 vCPUs (Intel Xeon).", "r²SCAN single point with electric field gradients on a coarser k-mesh as a check (6 atoms, 2,250 k-points): 26 s on 4 vCPUs (Intel Xeon).", "r²SCAN single point (6 atoms, 847 k-points): 12 s on 4 vCPUs (AMD EPYC).", "Together these used 7.1 vCPU-minutes."]}}